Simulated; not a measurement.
{"formula": "Cs2WCl6", "space_group": "Fm-3m", "property": "relaxed structure and formation energy", "method": {"name": "r²SCAN+U+rVV10 (U = 3 eV on W)", "program": "dft", "known_error": "On oxides and halides with a U in our tests, it missed measured formation enthalpies by 0.03 eV per atom and volumes by 2% on average. Its competing phases and elements may have used one too. Put on one zero, their energies agreed within 0.13 meV per atom in nine of ten, but about one magnetic run in fifty ended in another state."}, "notes": ["A learned potential took the relaxation's first steps, and DFT finished it. No distortion of lower symmetry was looked for, except any that an order of spins or orbitals brings, so the crystal may be unstable against one.", "The values with spin–orbit coupling rest on a further run, with no atom moved and the spins started along c. All the others leave it out.", "The hull is built from a list of measured and predicted phases of these elements, in the same method. Most of those were relaxed by a learned potential and then loosely by DFT, which in a few left the potential's cell as it was.", "The energies of the metals with a U, and of O₂, F₂ and Cl₂, each have a shift that is fitted to measured formation enthalpies.", "The formation energy is relative to bcc Cs, W's fitted energy and Cl₂'s fitted energy.", "Our list of phases has no other structure of this formula, so none was compared.", "Its gap is called direct or indirect in the zone of the magnetic cell, which is twice as large as the crystal's primitive cell and folds its bands.", "The formation energy isn't corrected for spin–orbit coupling.", "The magnetic orders were compared without spin–orbit coupling, which is strong on W, and can change which is lowest.", "r²SCAN+U+rVV10 can choose the wrong magnetic order, or give one to a crystal that really has none."], "caution": "Some of these results are doubtful; see the notes after them.", "values": {"formation_energy_eV_per_atom": -1.737, "energy_above_hull_meV_per_atom": 0, "band_gap_eV": 1.72, "gap_is_direct": false, "least_direct_gap_eV": 1.78, "density_g_per_cm3": 4.14, "volume_Å3_per_atom": 29.53, "magnetic_order": "antiferromagnetic", "kind_of_order_is_decided_in_this_method": true, "net_moment_μB_per_formula_unit": 0.0, "band_gap_with_spin_orbit_eV": 1.73, "dimensions_of_bonding": 3, "is_polar": false, "nearest_neighbours_Å": {"W–Cl": 2.4, "Cs–Cl": 3.61}, "neighbours": {"Cs": "12 Cl at 3.61 Å [CsCl₁₂ cuboctahedron]", "W": "6 Cl at 2.40 Å [WCl₆ octahedron]", "Cl": "1 W at 2.40 Å and 4 Cs at 3.61 Å"}, "lowest_mixture_of_other_formulas": [{"formula": "Cs3WCl7", "space_group": "P4/mbm", "share_of_atoms": 0.524, "formation_energy_eV_per_atom": -1.8, "structure_is_from": "Alexandria"}, {"formula": "CsWCl6", "space_group": "C2/c", "share_of_atoms": 0.254, "formation_energy_eV_per_atom": -1.378, "structure_is_from": "the Materials Project"}, {"formula": "Cs3W2Cl9", "space_group": "R3m", "share_of_atoms": 0.222, "formation_energy_eV_per_atom": -1.69, "structure_is_from": "our own calculations"}], "energy_above_that_mixture_meV_per_atom": -69}, "measured": ["Measured at an unlisted temperature: a = 10.245 Å (Wang et al., Zeitschrift für Kristallographie - New Crystal Structures 218, 25, 2003; COD 8100301). The relaxed volume is 1.1% smaller. In the measured cell, the relaxed fractional coordinates put every atom within 0.05 Å of its measured place.", "The measured highest Raman-active phonon that isn't an LO mode is 345 cm⁻¹, at room temperature, by Raman scattering, on a powder (Morgan et al., Chemistry of Materials, 2023).", "Measured: formation enthalpy -1446 kJ/mol (298 K, combustion calorimetry).", "Measured: formation enthalpy -1446 kJ/mol, or -1.665 eV/atom (298 K, combustion calorimetry).", "Measured: volume 29.87 Å³/atom (293 K, diffraction)."], "structure": {"cell": {"a": 10.206}, "sites": [["Cs", "8c", 0.25, 0.25, 0.25], ["W", "4a", 0, 0, 0], ["Cl", "24e", 0.2354, 0, 0]], "relaxed_in": "r²SCAN+U+rVV10 (U = 3 eV on W)", "before_relaxation": {"source": "a measured one from the Crystallography Open Database", "space_group": "Fm-3m", "cell": {"a": 10.245}, "sites": [["Cs", "8c", 0.25, 0.25, 0.25], ["W", "4a", 0, 0, 0], ["Cl", "24e", 0.2312, 0, 0]]}}, "notes_on_the_results": {"notes": ["The spins lie 7.2 Å or more apart and hardly couple, so they would be paramagnetic at all but the lowest temperatures.", "Occupations of the d shells' natural orbitals, out of 1 for each spin, with U = 3 eV on W: W, majority 0.99 × 2, 0.40 × 2, 0.24 and minority 0.36 × 2, 0.18, 0.15 × 2.", "The electrons with a U may settle in several states, and this is the lowest that a search found in this cell. The orbitals with a U have less symmetry than the starting structure, and the atoms were free to follow.", "The gap in r²SCAN+U+rVV10 may be too narrow, but a U on Mo or W can also open a gap in a crystal that is really a metal."]}, "run_times": {"relaxation_and_ground_state": ["r²SCAN+U+rVV10 single point, 3 runs (9 atoms): from 5 s (3×3×3 k-mesh, light settings) to 21 s (50 k-points, spin-polarised) on 4 vCPUs (AMD EPYC), summing to 42 s.", "r²SCAN+U+rVV10 search for the lowest filling of the orbitals, 3 runs (spin-polarised, light settings): from 14 s (18 atoms, 4 k-points) to 86 s (9 atoms, 2×2×2 k-mesh) on 4 vCPUs (AMD EPYC), summing to 3.0 min.", "r²SCAN+U+rVV10 single point, 15 runs (spin-polarised): from 6 s (9 atoms, 3×3×3 k-mesh, light settings) to 21 s (9 atoms, 50 k-points) on 4 vCPUs (AMD EPYC), summing to 3.4 min.", "r²SCAN+U+rVV10 relaxation, 6 runs (spin-polarised): from 5 s (9 atoms, 5×5×5 k-mesh, 2 steps) to 18 s (18 atoms, 108 k-points, 2 steps) on 16 vCPUs (AMD EPYC), summing to 70 s.", "r²SCAN+U+rVV10 single point with band energies, 2 runs (18 atoms, 108 k-points, spin-polarised): 21 s (bands at 53 k-points) and 21 s (bands at 27 k-points) on 16 vCPUs (AMD EPYC).", "r²SCAN+U+rVV10+SOC single point with band energies (18 atoms, 15 k-points, bands at 9 k-points): 2.4 min on 16 vCPUs (AMD EPYC).", "Together these used 96 vCPU-minutes."]}}